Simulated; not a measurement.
{"formula": "CsAg5Te3", "space_group": "P4_2/mnm", "property": "a calculation that gave no result", "of": "relaxed structure and ground state", "method": {"name": "HSE06", "program": "VASP 6.6.1", "in_general": "The crystal is relaxed with density functional theory in VASP, a plane-wave PAW code, using HSE06, a hybrid functional with a quarter of exact exchange at short range, with spin. DFT starts from a learned potential's guess (PET-MAD or PET-OMat) where that lies near the starting structure, and from the starting structure too where the guess goes far. A few collinear magnetic orders are tried wherever a moment survives, and the relaxation keeps the starting symmetry unless such an order lowers it. All this is at 0 K, for perfectly ordered crystals, without zero-point energy, spin–orbit coupling, a Hubbard U or long-range dispersion forces. VASP gives the energies, forces and stresses, and our own optimiser moves the atoms and the cell, with the stress corrected for the finite cutoff."}, "notes": ["Its times may leave out other runs that it had begun."], "structure": {"relaxed_in": null, "starting_structure": "a measured one from the Crystallography Open Database", "before_relaxation": {"space_group": "P4_2/mnm", "cell": {"a": 14.672, "c": 4.601}, "sites": [["Cs", "4f", 0.1133, 0.1133, 0], ["Ag", "4g", 0.1762, 0.8238, 0], ["Ag", "8i", 0.0177, 0.3955, 0], ["Ag", "8i", 0.2142, 0.4184, 0], ["Te", "4f", 0.4003, 0.4003, 0], ["Te", "8i", 0.1721, 0.6154, 0]]}}, "notes_on_the_results": {"notes": ["The cell is over our size limit for HSE06 in VASP, which counts its volume, electrons and k-points."]}, "run_times": {"this_calculation": ["The learned potential PET-MAD, first guess at the structure, which DFT may not use (36 atoms): 12 s on 4 vCPUs (AMD EPYC).", "VASP, r²SCAN single point, 3 runs (36 atoms): from 13 min (6 k-points, spin-polarised, light settings) to 22 min (32 k-points) on 16 vCPUs (AMD EPYC), summing to 52 min.", "The learned potential PET-OMat, finite-difference Hessian to precondition DFT's relaxation (36 atoms): 14 s on 4 vCPUs (AMD EPYC).", "VASP, r²SCAN relaxation (36 atoms, 12 k-points, 3 steps): 30 min on 16 vCPUs (AMD EPYC).", "Together these used 22 vCPU-hours."]}}